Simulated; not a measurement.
{"formula": "YSc2NiCu2Al3", "space_group": "Amm2", "property": "optical response and colour of a metal", "method": {"name": "r²SCAN", "program": "dft", "known_error": "In our tests on 21 metals, its reflectance near 633 nm missed the measured one by 4 percentage points in the median, but by 19 to 28 in copper, TiN and AuAl₂, and in an earlier test by 38 in VN."}, "notes": ["The spectrum is that of independent particles, without local fields or spin–orbit coupling. The free electrons' damping isn't calculated, but taken as 0.1 eV. The transitions between bands are smeared by 0.1 eV, and their lifetimes, which would smooth peaks and dips, are left out.", "A reflectance is a flat surface's at normal incidence, and the colour is that of its mirror reflection in daylight. They and ε are means over polarisations. The film is free-standing and has that mean ε, and the sunlight is AM1.5G. The sphere is far smaller than the wavelength, and a value for a range is a mean over photon energy.", "r²SCAN puts the filled d bands of Cu too high, so any transitions from them begin too low, in a true metal by some tenths of an eV.", "The lowest plasmon is taken as the first energy at which ε₁ rises through zero with an ε₂ under 2, or under 5 if that zero is sharp. The strongest peak of energy loss can lie far higher. Over 8 eV ε₁ often grazes zero, so the plasmon can be many eV wide, and another zero could have counted. Its energy hasn't been tested against measurement."], "structure": {"cell": {"a": 3.94, "b": 11.667, "c": 6.726}, "sites": [["Y", "2a", 0, 0, 0], ["Sc", "4d", 0, 0.2036, 0.3854], ["Ni", "2a", 0, 0, 0.576], ["Cu", "4e", 0.5, 0.1723, 0.0892], ["Al", "2b", 0.5, 0, 0.3539], ["Al", "4e", 0.5, 0.1193, 0.7013]], "relaxed_in": "r²SCAN", "starting_structure": "a calculated one from the Open Quantum Materials Database"}, "values": {"unscreened_plasma_energy_of_free_electrons_eV": 4.16, "least_unscreened_plasma_energy_over_polarisations_eV": 3.74, "polarisation_of_plasmon_and_onset": "along a", "lowest_plasmon_eV": 14.59, "interband_onset_eV": null, "reflectance_percent": {"450 nm": 52, "550 nm": 50, "633 nm": 53, "650 nm": 53}, "permittivity_at_633_nm": {"ε1": -1.2, "ε2": 18}, "interband_ε2": {"0.5 eV": 69, "0.75 eV": 33, "1 eV": 25, "1.25 eV": 18, "1.5 eV": 18, "2 eV": 17, "3 eV": 11, "5 eV": 8.0}, "plasmonic_quality_−ε1/ε2_at_633_nm": 0.07, "colour_CIELAB": {"L*": 77, "a*": 2, "b*": -1, "C*": 2}, "sunlight_absorbed_by_an_opaque_piece_percent": 42, "daylight_through_a_10_nm_film_percent": 27, "width_of_hyperbolic_range_eV": 0.0, "absorption_of_a_small_sphere_in_water_um2_per_um3": {"400 to 700 nm": 17, "700 to 1350 nm": 7.0}, "mean_interband_ε2_from_800_to_2500_nm": 28}, "ground_state": {"method": "r²SCAN", "program": "dft", "energy_above_hull_meV_per_atom": 18, "magnetic_order": "none"}, "notes_on_the_results": {"notes": ["The free electrons' plasma energy is 4.16 eV (4.6 along a, 4.1 along b and 3.7 along c). The plasmon is given for light polarised along a, where the crystal conducts best. That polarisation's ε₁ first rises through zero at 1.39 eV, but with an ε₂ of 13 that is too damped to count as a plasmon. The lowest zero that is sharp, or has little loss, is the plasmon at 14.59 eV.", "For light polarised along a, the ε₂ of the transitions between bands is already over 1 at 0.3 eV, the lowest energy that is looked at, so no onset is given. A clear window, in which it stays under 1 just above the plasmon, is looked for only where the plasmon lies under 5 eV.", "At 633 nm, depending on the polarisation, it reflects 51% along a, 57% along b and 52% along c, a contrast of 6 points.", "The absorption of a small sphere of it in water has no strong, clear peak between 0.5 and 5 eV, but rises to 63 μm² per μm³ by 5 eV. The sphere's plasmon needs ε₁ near −3.5 and a small ε₂.", "From 2.23 eV to 3.43 eV, ε₁ is negative for one polarisation and positive for another, and that is the widest of several such stretches. But to count as hyperbolic it has to be larger in size than ε₂ in both, and no such range is 0.05 eV wide. Within that stretch it comes nearest at 3.16 eV, where ε is 1.3 + 11i along a, −2.9 + 11i along b and −3.0 + 10i along c."]}, "run_times": {"this_property": ["r²SCAN single point with independent-particle optics (9 atoms, 420 k-points, 210-point k-mesh for the optics, 118 bands, k·p interpolation between the k-points): 94 s on 4 vCPUs (Intel Xeon)."]}}